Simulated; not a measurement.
{"formula": "CO2", "space_group": "P4_2/mnm", "property": "phonon spectrum", "method": {"name": "harmonic phonons by finite displacements in r²SCAN+rVV10", "program": "The DFT code for the forces and phonopy 4.13 for the dynamical matrices, with our own scripts for the force constants, their interpolation and the sums", "known_error": "In our tests of r²SCAN on insulators without moments, the highest optical frequency at Γ, without any longitudinal shift, was typically 1.3% from the measured one (91 crystals) and the entropy at 298 K 1.2% (62), with nine in ten within about 6 and 4%, but one soft polar mode was 30% too low. Those tests had phonopy's usual interpolation, and not this one, which hasn't been tested against measurement. It's least sure for the softest sound waves, which it can make too stiff or too soft, and so for the displacements, above all in layers, chains or molecules."}, "notes": ["The force constants are from frozen waves at 24 distinct wavevectors, on a superlattice that is at least 23 Å across.", "The LO–TO splitting is from Born charges and ε∞ found by perturbation theory with r²SCAN.", "The optical frequencies at Γ are without the shift of the longitudinal modes.", "The sums over the modes are given whether or not the crystal survives to each temperature, and leave out anharmonicity and thermal expansion.", "The low modes, which move whole molecules or free atoms against one another, weren't tested against measurement.", "An instability between the calculated wavevectors could be missed, as could a weak one to a uniform strain.", "The Debye temperature is that of a Debye spectrum with the same mean frequency, and can lie far from the usual one, which rests on the sound waves.", "The remaining notes are on the crystal's structure and ground state.", "In a crystal of molecules, the gap in r²SCAN+rVV10 was typically 35 to 45% narrower than by G₀W₀ in our tests."], "caution": "The crystal's structure or ground state is in some doubt; see the notes after the results.", "structure": {"cell": {"a": 4.193, "c": 4.604}, "sites": [["C", "2a", 0, 0, 0], ["O", "4f", 0.1957, 0.1957, 0]], "relaxed_in": "r²SCAN+rVV10", "starting_structure": "a calculated one from the Materials Project"}, "values": {"has_imaginary_modes": false, "highest_frequency_cm-1": 2431, "optical_frequencies_at_gamma_cm-1": [109, 109, 125, 125, 138, 146, 186, 647, 647, 647, 658, 1358, 1359, 2366, 2366], "highest_longitudinal_frequency_at_gamma_cm-1": 2431, "frequencies_at_zone_boundary_cm-1": {"R": [49, 49, 95, 95, 109, 109, 132, 132, 152, 152, 645, 645, 658, 658, 1359, 1359, 2389, 2389], "M": [69, 69, 75, 75, 103, 103, 132, 132, 138, 138, 646, 646, 652, 652, 1359, 1359, 2412, 2412], "A": [71, 71, 75, 75, 102, 102, 108, 108, 161, 161, 645, 645, 660, 660, 1359, 1359, 2409, 2409], "X": [73, 73, 85, 85, 109, 109, 135, 135, 141, 141, 652, 652, 652, 652, 1359, 1359, 2406, 2406], "Z": [76, 76, 77, 77, 104, 104, 125, 125, 164, 164, 646, 646, 669, 669, 1359, 1359, 2363, 2363]}, "dispersion_cm-1": {"(ζ, 0, 0)": {"ζ = 0": [0, 0, 0, 109, 110, 125, 125, 138, 146, 186, 647, 647, 658, 663, 1358, 1359, 2366, 2431], "ζ = 1/8*": [23, 24, 26, 108, 109, 122, 127, 136, 147, 182, 647, 647, 657, 662, 1359, 1359, 2370, 2429], "ζ = 1/4": [45, 46, 51, 107, 109, 113, 131, 132, 147, 170, 648, 648, 656, 659, 1359, 1359, 2380, 2425], "ζ = 3/8*": [63, 66, 69, 101, 107, 110, 128, 136, 145, 153, 649, 650, 654, 655, 1359, 1360, 2392, 2417], "ζ = 1/2": [73, 73, 85, 85, 109, 109, 135, 135, 141, 141, 652, 652, 652, 652, 1359, 1359, 2406, 2406]}, "(ζ, ζ, 0)": {"ζ = 0": [0, 0, 0, 109, 110, 125, 125, 138, 146, 186, 647, 647, 658, 663, 1358, 1359, 2366, 2431], "ζ = 1/8*": [12, 33, 46, 107, 109, 122, 126, 133, 147, 178, 647, 648, 657, 661, 1359, 1360, 2372, 2428], "ζ = 1/4": [30, 64, 74, 103, 113, 114, 118, 128, 145, 159, 646, 649, 655, 655, 1359, 1359, 2388, 2423], "ζ = 3/8*": [49, 74, 89, 89, 94, 106, 131, 131, 139, 143, 646, 649, 651, 653, 1359, 1359, 2405, 2416], "ζ = 1/2": [69, 69, 75, 75, 103, 103, 132, 132, 138, 138, 646, 646, 652, 652, 1359, 1359, 2412, 2412]}, "(0, 0, ζ)": {"ζ = 0": [0, 0, 0, 109, 109, 125, 125, 138, 146, 186, 647, 647, 647, 688, 1358, 1359, 2366, 2366], "ζ = 1/8*": [21, 21, 28, 107, 107, 125, 125, 140, 144, 184, 647, 647, 649, 687, 1359, 1360, 2365, 2365], "ζ = 1/4": [41, 41, 56, 100, 100, 126, 126, 136, 146, 180, 646, 646, 654, 683, 1359, 1359, 2364, 2364], "ζ = 3/8*": [60, 60, 82, 90, 90, 122, 125, 125, 155, 173, 646, 646, 661, 676, 1359, 1359, 2364, 2364], "ζ = 1/2": [76, 76, 77, 77, 104, 104, 125, 125, 164, 164, 646, 646, 669, 669, 1359, 1359, 2363, 2363]}}, "density_of_states": {"bin_width_cm-1": 200, "percent_of_modes": [56, 0, 0, 22, 0, 0, 11, 0, 0, 0, 0, 6, 5]}, "mean_frequency_cm-1": 621, "mean_frequency_by_element_cm-1": {"C": 923, "O": 470}, "debye_temperature_of_the_mean_frequency_K": 1192, "widest_gap_cm-1": 1003, "branch_groups": [{"branches": 10, "range_cm-1": [0, 186], "kinetic_energy_percent": {"O": 84, "C": 16}}, {"branches": 4, "range_cm-1": [645, 688], "kinetic_energy_percent": {"C": 72, "O": 28}}, {"branches": 2, "range_cm-1": [1358, 1360], "kinetic_energy_percent": {"O": 100}}, {"branches": 2, "range_cm-1": [2363, 2431], "kinetic_energy_percent": {"C": 73, "O": 27}}], "zero_point_energy_meV_per_atom": 115.5, "vibrational_free_energy_meV_per_atom": {"50 K": 115, "100 K": 111, "200 K": 95, "298 K": 73, "600 K": -28, "1000 K": -209}, "vibrational_entropy_J_per_K_mol_atoms": {"50 K": 3.8, "100 K": 10.3, "200 K": 19.2, "298 K": 25.3, "600 K": 37.9, "1000 K": 48.7}, "isochoric_heat_capacity_J_per_K_mol_atoms": {"50 K": 6.9, "100 K": 11.4, "200 K": 14.3, "298 K": 16.3, "600 K": 19.8, "1000 K": 22.1}, "isochoric_specific_heat_at_298_K_J_per_g_K": 1.11, "mean_on_site_force_constant_N_per_m": {"C": 1136, "O": 579}, "rms_displacement_along_one_axis_at_298_K_Å": {"C": 0.195, "O": 0.221}, "rms_displacement_along_one_axis_at_0_K_Å": {"C": 0.078, "O": 0.091}, "rms_displacement_by_axis_at_298_K_Å": {"C": {"c": 0.18, "perpendicular to c": 0.202}, "O": {"c": 0.214, "perpendicular to c": 0.224}}}, "measured": ["Measured on CO2 (Pa-3): Debye temperature 151.8 K (calorimetric, low-temperature limit).", "Measured on CO2 (solid, Pa-3): Debye temperature 140 K (calorimetric, from low-temperature heat capacity).", "Measured on CO2 (alpha-CO2 (cubic), Pa-3): highest zone-centre phonon 2344 cm⁻¹ (film, 65 K, infrared transmission spectroscopy)."], "ground_state": {"method": "r²SCAN+rVV10", "program": "dft", "energy_above_hull_meV_per_atom": 9, "magnetic_order": "none"}, "notes_on_the_results": {"notes": ["For the interpolation, each force constant, apart from the dipoles' part, which is summed by Ewald's method, is shared among its pair's periodic images, with weights that fall as the seventh power of their distance, and the shares are then adjusted to meet Born and Huang's conditions of rotational invariance and zero stress. That leaves the modes at the superlattice's own wavevectors as they were calculated.", "The zone's boundary is listed only where a wave doubles the cell. The softest mode there has 73% of its kinetic energy on O and 27% on C.", "The dispersion's lines are in the reciprocal axes of the conventional cell, and run from Γ up to the wave that doubles the primitive cell. A point with * is interpolated, which is least sure for the lowest branches, and can make a real mode imaginary, or an imaginary one real. At ζ = 0 the longitudinal modes have their shift for that direction.", "The remaining notes are on the crystal's structure and ground state.", "The crystal lies 9 meV per atom above another structure of this formula, a measured one (COD 9007643) in space group Pa-3."]}, "run_times": {"this_property": ["r²SCAN+rVV10 single point, 17 runs: from 5 s (6 atoms, 128 k-points) to 12 s (12 atoms, 4×4×4 k-mesh) on 4 vCPUs (Intel Xeon), summing to 2.7 min.", "r²SCAN+rVV10 single point, 84 runs: from 6 s (24 atoms, 32 k-points) to 40 s (48 atoms, 16 k-points) on 16 vCPUs, summing to 23 min.", "r²SCAN DFPT permittivity and Born charges with their ground state (6 atoms, 108 k-points, further k-points of its own for the field's response): 7 s on 4 vCPUs (Intel Xeon 6975P-C).", "phonopy, phonon spectrum and thermal properties from given force constants (6 atoms): 2 s on 4 vCPUs (Intel Xeon).", "phonopy, phonon spectrum and thermal properties from given force constants (6 atoms): 5 s on 1 vCPU (Intel Xeon).", "phonopy, phonon density of states from given force constants (6 atoms): 1 s on 1 vCPU (Intel Xeon).", "phonopy, phonon dispersion from given force constants (6 atoms): 1 s on 1 vCPU (Intel Xeon).", "Together these used 6.2 vCPU-hours."]}}